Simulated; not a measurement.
{"formula": "C18H3BF12", "space_group": "Aea2", "property": "Bader charges", "method": {"name": "r²SCAN+rVV10, with Bader's analysis of the density", "program": "our DFT code", "known_error": "In our tests on over 100 crystals, our DFT code's and VASP's mean charges of an element differed by 0.01 e in the median, and by about 0.3 e at most, in perchlorates, where our DFT code's match a calculation with all the electrons."}, "notes": ["Sites are numbered by element in the order of the structure's list, and are given only where an element's atoms differ by 0.05 e or more.", "A Bader charge is not an oxidation state: in a salt it's usually smaller, and in an alloy it also counts how the atoms share the space.", "Our own script averages the atoms' charges, and gives any maximum of the density on a bond between two like atoms of a non-metal or metalloid to those atoms.", "The remaining notes are on the crystal's structure and ground state.", "In a crystal of molecules, the gap in r²SCAN+rVV10 was typically 35 to 45% narrower than by G₀W₀ in our tests."], "caution": "The crystal's structure or ground state is in some doubt; see the notes after the results.", "values": {"mean_charges_e": {"C": 0.31, "H": 0.15, "B": 2.07, "F": -0.68}, "charges_of_unlike_sites_e": {"C1": 0.06, "C2": -0.5, "C3": 0.56, "C4": 0.61, "C5": 0.57, "C6": 0.58, "C7": -0.53, "C8": 0.07, "C9": 0.56, "C10": 0.6}, "mean_basin_volumes_Å3": {"C": 9.5, "H": 5.7, "B": 3.0, "F": 15.4}}, "structure": {"cell": {"a": 8.301, "b": 17.738, "c": 10.4}, "sites": [["C", "4a", 0, 0, 0], ["C", "4a", 0, 0, 0.2744], ["C", "8b", 0.0149, 0.0972, 0.6109], ["C", "8b", 0.0169, 0.3329, 0.1641], ["C", "8b", 0.0442, 0.063, 0.2022], ["C", "8b", 0.0475, 0.0627, 0.0691], ["C", "8b", 0.0573, 0.4276, 0.997], ["C", "8b", 0.131, 0.2857, 0.1107], ["C", "8b", 0.1716, 0.3782, 0.945], ["C", "8b", 0.2084, 0.3094, 0], ["H", "4a", 0, 0, 0.8959], ["H", "8b", 0.1584, 0.2319, 0.1542], ["B", "4a", 0, 0, 0.4252], ["F", "8b", 0.0637, 0.1885, 0.7691], ["F", "8b", 0.0925, 0.1262, 0.2615], ["F", "8b", 0.1001, 0.1242, 0.0075], ["F", "8b", 0.1223, 0.0534, 0.6718], ["F", "8b", 0.1819, 0.2651, 0.4441], ["F", "8b", 0.2518, 0.3974, 0.8378]], "relaxed_in": "r²SCAN+rVV10", "starting_structure": "a measured one from the Crystallography Open Database"}, "ground_state": {"method": "r²SCAN+rVV10", "program": "our DFT code", "energy_above_hull_meV_per_atom": 436, "magnetic_order": "none"}, "notes_on_the_results": {"notes": ["The remaining notes are on the crystal's structure and ground state.", "Its volume ends 7% smaller and its cell's a ends 7% shorter than in the measured structure from which it began. The calculation leaves out thermal and zero-point expansion."]}, "run_times": {"this_property": ["Our DFT code, r²SCAN+rVV10 single point with Bader charges (68 atoms, 75 k-points): 4.0 min on 16 vCPUs (Intel Xeon)."]}}